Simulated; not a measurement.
{"formula": "NiPd3Ge4", "space_group": "Pm", "property": "relaxed structure and formation energy", "method": {"name": "r²SCAN", "program": "dft", "known_error": "On alloys and other crystals with few anions or none in our tests, it missed measured formation enthalpies by 0.05 eV per atom and volumes by 1.5% on average. Its competing phases and elements may have used any of our builds. Put on one zero, their energies agreed within 0.13 meV per atom in nine of ten, but about one magnetic run in fifty ended in another state."}, "notes": ["A learned potential took the relaxation's first steps, and DFT finished it. No distortion of lower symmetry was looked for, except any that an order of spins or orbitals brings, so the crystal may be unstable against one.", "The hull is built from a list of measured and predicted phases of these elements, in the same method. Most of those were relaxed by a learned potential and then loosely by DFT, which in a few left the potential's cell as it was.", "In our tests the cohesive energies of 22 transition metals missed by 0.4 eV per atom on average, and a compound carries its elements' errors in proportion.", "The states at the Fermi level are averaged over about 0.1 eV.", "A label such as Pd1 counts that element's sites, in the structure's order.", "Our list of phases has no other structure of this formula, so none was compared."], "structure": {"cell": {"a": 5.67, "b": 3.536, "c": 6.165, "beta": 90.06}, "sites": [["Ni", "1a", 0, 0, 0], ["Pd", "1a", 0.4974, 0, 0.1125], ["Pd", "1b", 0.0079, 0.5, 0.6177], ["Pd", "1b", 0.5036, 0.5, 0.4974], ["Ge", "1a", 0.3117, 0, 0.7348], ["Ge", "1a", 0.8244, 0, 0.3753], ["Ge", "1b", 0.1779, 0.5, 0.2132], ["Ge", "1b", 0.7051, 0.5, 0.8952]], "relaxed_in": "r²SCAN", "before_relaxation": {"source": "a calculated one from the Open Quantum Materials Database", "space_group": "Pm", "cell": {"a": 5.838, "b": 3.462, "c": 6.317, "beta": 90.16}, "sites": [["Ni", "1a", 0, 0, 0], ["Pd", "1a", 0.4973, 0, 0.1141], ["Pd", "1b", 0.0085, 0.5, 0.6179], ["Pd", "1b", 0.5043, 0.5, 0.4996], ["Ge", "1a", 0.3116, 0, 0.7427], ["Ge", "1a", 0.8224, 0, 0.3703], ["Ge", "1b", 0.1807, 0.5, 0.2207], ["Ge", "1b", 0.7062, 0.5, 0.8891]]}}, "values": {"formation_energy_eV_per_atom": -0.362, "energy_above_hull_meV_per_atom": 17, "cohesive_energy_eV_per_atom": 4.42, "band_gap_eV": 0.0, "states_at_fermi_level_per_eV_per_atom": 0.28, "unenhanced_sommerfeld_coefficient_mJ_per_K2_per_mol_of_atoms": 0.65, "density_g_per_cm3": 8.98, "volume_Å3_per_atom": 15.45, "magnetic_order": "none", "dimensions_of_bonding": 3, "is_polar": true, "nearest_neighbours_Å": {"Ni–Ge": 2.41, "Pd–Ge": 2.43}, "neighbours": {"Ni": "6 Ge (1 at 2.41, 2 at 2.42 and 3 at 2.52 Å) and 4 Pd (1 at 2.90, 1 at 2.93 and 2 at 2.95 Å)", "Pd1 and Pd2": "6 Ge at 2.43 to 2.67 Å, 2 Ni at 2.90 to 2.95 Å and 2 Pd at 2.91 to 2.96 Å", "Pd3": "6 Ge (3 at 2.54, 2 at 2.65 and 1 at 2.70 Å) and 4 Pd (1 at 2.91, 1 at 2.95 and 2 at 2.96 Å)", "Ge1": "1 Ni at 2.41 Å and 5 Pd (2 at 2.54, 1 at 2.55 and 2 at 2.57 Å)", "Ge2": "5 Pd (1 at 2.46, 2 at 2.54 and 2 at 2.65 Å), 1 Ni at 2.52 Å and 2 Ge at 2.85 Å", "Ge3": "2 Ni at 2.42 Å, 4 Pd (1 at 2.54, 2 at 2.61 and 1 at 2.67 Å) and 2 Ge at 2.85 Å", "Ge4": "4 Pd (1 at 2.43, 2 at 2.51 and 1 at 2.70 Å) and 2 Ni at 2.52 Å"}, "shortest_distances_of_other_pairs_Å": {"Ni–Ni": 3.54}, "lowest_mixture_of_other_formulas": [{"formula": "PdGe", "space_group": "Pnma", "share_of_atoms": 0.75, "formation_energy_eV_per_atom": -0.418, "structure_is_from": "the Materials Project"}, {"formula": "NiGe", "space_group": "Pnma", "share_of_atoms": 0.25, "formation_energy_eV_per_atom": -0.263, "structure_is_from": "the Materials Project"}], "energy_above_that_mixture_meV_per_atom": 17}, "notes_on_the_results": {"notes": ["The formation energy is relative to ferromagnetic fcc Ni, fcc Pd (ferromagnetic in r²SCAN, unlike the real metal; the moments lower that metal by about 10 meV per Pd atom) and diamond Ge.", "The relaxed crystal is itself among the listed phases, one from OQMD.", "No lower state came from starting with parallel or opposed spins.", "Its electrons could fill whole bands, but these overlap the next by at least 1.96 eV."]}, "run_times": {"relaxation_and_ground_state": ["The learned potential PET-OMat, first guess at the structure, which DFT may not use (8 atoms): 11 s on 4 vCPUs (AMD EPYC).", "r²SCAN single point, 6 runs (8 atoms): from 10 s (240 k-points, light settings) to 34 s (240 k-points, spin-polarised, light settings) on 4 vCPUs (AMD EPYC), summing to 2.1 min.", "r²SCAN single point, 5 runs: from 14 s (8 atoms, 672 k-points) to 22 s (16 atoms, 120 k-points, spin-polarised, light settings) on 16 vCPUs (AMD EPYC), summing to 97 s.", "r²SCAN relaxation, 2 runs (8 atoms, 6 steps): 16 s (288 k-points) and 30 s (672 k-points) on 16 vCPUs (AMD EPYC).", "r²SCAN single point with band energies (8 atoms, 360 k-points, bands at 486 k-points): 19 s on 16 vCPUs (AMD EPYC).", "Together these used 52 vCPU-minutes."]}}